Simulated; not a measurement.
{"formula": "BiRhTeO6", "space_group": "P-31c", "property": "Seebeck coefficient against doping and temperature", "of": {"carriers": "electrons"}, "method": {"name": "Boltzmann equation at a constant relaxation time, on HSE06's bands with spin–orbit coupling, as our own script fitted them to its levels and r²SCAN's", "program": "The DFT code and BoltzTraP2 26.3.1", "known_error": "In our only tests with gaps over 1 eV in r²SCAN, on three oxides and TiCoSb, whose gaps reach 2.2 eV, it fell short of all 14 measured coefficients, typically by a third."}, "notes": ["BoltzTraP2 interpolated the bands from 111 k-points that symmetry leaves distinct, and misses further points near the edges by about 1 meV.", "Each mass is that of one parabolic band with as many electrons and the same conductivity or Seebeck coefficient.", "The values without an axis are for grains of all orientations side by side.", "While one sign of carrier conducts, the coefficient depends on how the relaxation time changes with energy, and not on its length. The second set of values has scattering in proportion to the density of states, which in doped crystals missed measurements by more, nearly always falling short, and sometimes had the wrong sign.", "The highest power factor is sought among the dopings of 10¹⁷ to 10²¹ per cm³ that give the coefficient the carriers' own sign, and leave the Fermi level within 0.5 eV of the gap.", "Doping only moves the Fermi level in the static crystal's bands, which is crude at 10²¹ per cm³. Phonon drag and polarons are left out, and whether the crystal can be so doped or so heated isn't calculated.", "The remaining notes are on the crystal's structure and ground state.", "In our tests on compounds of Rh, Ir, Pd, Pt or Au with oxygen or a halogen, the gap in r²SCAN was typically 30 to 50% narrower than HSE06's, which may itself be too wide.", "With spin–orbit coupling a gap in r²SCAN is usually too narrow, so it needn't be nearer the real one than the gap without."], "values": {"net_doping_per_cm3": [1e+18, 1e+19, 1e+20, 1e+21], "seebeck_coefficient_microvolt_per_K": {"300 K": [-572, -375, -190, -62], "600 K": [-669, -471, -277, -103], "900 K": [-714, -516, -319, -129]}, "seebeck_coefficient_with_scattering_by_density_of_states_microvolt_per_K": {"300 K": [-506, -309, -127, -35], "600 K": [-604, -407, -215, -74], "900 K": [-666, -468, -274, -109]}, "seebeck_coefficient_by_axis_microvolt_per_K": {"a": {"300 K": [-571, -374, -189, -59], "600 K": [-668, -470, -275, -103], "900 K": [-714, -516, -319, -131]}, "c": {"300 K": [-573, -376, -192, -65], "600 K": [-671, -473, -279, -104], "900 K": [-714, -515, -318, -126]}}, "conductivity_over_relaxation_time_1e18_per_ohm_m_s": {"300 K": [0.039, 0.39, 3.7, 27], "600 K": [0.032, 0.31, 3.1, 24], "900 K": [0.026, 0.26, 2.6, 22]}, "conductivity_over_relaxation_time_by_axis_1e18_per_ohm_m_s": {"a": {"300 K": [0.034, 0.34, 3.3, 23], "600 K": [0.027, 0.27, 2.6, 21], "900 K": [0.023, 0.23, 2.2, 19]}, "c": {"300 K": [0.049, 0.49, 4.7, 35], "600 K": [0.04, 0.4, 3.9, 32], "900 K": [0.034, 0.34, 3.3, 28]}}, "fermi_level_above_the_conduction_band_bottom_eV": {"300 K": [-0.11, -0.05, 0.02, 0.15], "600 K": [-0.28, -0.16, -0.03, 0.14], "900 K": [-0.47, -0.29, -0.11, 0.11]}, "conductivity_mass_in_electron_masses": {"300 K": [0.72, 0.72, 0.75, 1.0], "600 K": [0.89, 0.9, 0.92, 1.2], "900 K": [1.1, 1.1, 1.1, 1.3]}, "seebeck_mass_in_electron_masses": {"300 K": [1.8, 1.8, 1.9, 2.1], "600 K": [2.0, 2.0, 2.0, 1.9], "900 K": [1.8, 1.8, 1.8, 1.6]}, "highest_power_factor_over_relaxation_time_1e10_W_per_m_K2_s": {"300 K": 15, "600 K": 32, "900 K": 40}, "doping_at_that_power_factor_per_cm3": {"300 K": 2e+20, "600 K": 4e+20, "900 K": 5e+20}, "seebeck_coefficient_at_that_power_factor_microvolt_per_K": {"300 K": -132, "600 K": -166, "900 K": -182}, "gap_of_these_bands_eV": 2.36}, "structure": {"cell": {"a": 5.24, "c": 9.946}, "sites": [["Bi", "2b", 0, 0, 0], ["Rh", "2c", "1/3", "2/3", 0.25], ["Te", "2d", "2/3", "1/3", 0.25], ["O", "12i", 0.012, 0.3706, 0.6414]], "relaxed_in": "r²SCAN", "starting_structure": "a calculated one from the Alexandria database"}, "ground_state": {"method": "r²SCAN", "program": "dft", "energy_above_hull_meV_per_atom": 0, "magnetic_order": "none"}, "notes_on_the_results": {"notes": ["The bands are r²SCAN's, corrected by a fit to HSE06's own levels at 38 k-points. Near the edges the fit misses a point that is left out of it by about 7 meV, on average.", "The bands have a gap of 2.36 eV, against a gap of 1.22 eV in r²SCAN with spin–orbit coupling.", "Within 0.3 eV of their bottom, the conduction bands have minima at M (3 valleys). Valleys with a barrier of under 15 meV between them count as one."]}, "run_times": {"this_property": ["r²SCAN+SOC single point with band energies, 6 runs (18 atoms, 48 k-points): from 9 s (bands at 3 k-points) to 34 s (bands at 53 k-points) on 16 vCPUs, summing to 1.7 min.", "Gaussian-process model of a hybrid's correction to the bands, 3 runs: 1 s each on 4 vCPUs (Intel Xeon), summing to 3 s.", "HSE06+SOC single point with band energies, 5 runs (18 atoms, 32 k-points, bands at 6 k-points, light settings): 97 s to 2.5 min each on 32 vCPUs, summing to 9.9 min.", "BoltzTraP2, band interpolation and Boltzmann transport (18 atoms, 8 bands, 111 irreducible k-points): 5 s on 4 vCPUs (Intel Xeon).", "BoltzTraP2, band interpolation and search for valleys (18 atoms, 8 bands, 111 irreducible k-points): 2 s on 4 vCPUs (Intel Xeon).", "Together these used 5.8 vCPU-hours."]}}